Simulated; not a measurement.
{"formula": "NH4ReO4", "space_group": "I4_1/a", "property": "orbital make-up of the electronic states", "method": {"name": "r²SCAN+rVV10, with Löwdin's projections of the states", "program": "our DFT code", "known_error": "In our tests on 61 crystals, our DFT code and VASP agreed within 0.05 eV on a centre and 1 point on a share nine times in ten, but another choice of orbitals often changes a share by 10 to 60% of itself, and typically moves a centre by 0.1 eV, or by 0.3 for an early metal's d and 0.7 for a metal's p."}, "notes": ["Our DFT code projects the states on free atoms' orbitals, made orthogonal by Löwdin's method, and our own script averages over energy, so counts and shares are approximate.", "A shell's centre is the mean energy of the middle 80% of its filled states, over all its element's atoms, and its marks are the means around their 10% and 90% points. Its count includes its share of the bonds, so a formally empty shell has one too.", "What a shell has below the lowest energy that is counted, as in the 2s bands of N, O and F, is left out, so its count can be short.", "Energies are from the valence-band top, and states are counted down to −12 eV. A shell may have gaps between its marks, so its centre is a mean and needn't be a level. Weight in a distant band can pull a mark far out, and the centre too.", "The shares of the highest filled and the lowest empty state are means over any states that are degenerate with them. Those within 0.3 eV can differ, since a flatter band nearby can outweigh that state.", "The rest of the states lies in shells that aren't named, such as most elements' outer s, or in no orbital, as between the atoms. Most metals' empty p shells aren't projected on, so their neighbours' counts and shares take in part of that weight.", "These states are calculated without spin–orbit coupling, which would split Re 5d.", "The remaining notes are on the crystal's structure and ground state.", "In a crystal of molecules, the gap in r²SCAN+rVV10 was typically 35 to 45% narrower than by G₀W₀ in our tests."], "values": {"filled_shells": {"N 2p": {"electrons_per_atom": 4.2, "centre_eV": -5.92, "lower_mark_eV": -6.3, "upper_mark_eV": -3.3}, "H 1s": {"electrons_per_atom": 0.4, "centre_eV": -6.13, "lower_mark_eV": -6.3, "upper_mark_eV": -5.5}, "Re 5d": {"electrons_per_atom": 3.9, "centre_eV": -3.77, "lower_mark_eV": -4.4, "upper_mark_eV": -3.4}, "O 2p": {"electrons_per_atom": 4.7, "centre_eV": -1.63, "lower_mark_eV": -4.0, "upper_mark_eV": -0.1}}, "shares_within_0.3_eV_of_the_valence_band_top_percent": {"O 2p": 98, "N 2p": 1, "the rest": 1}, "shares_within_0.3_eV_of_the_conduction_band_bottom_percent": {"Re 5d": 48, "O 2p": 43, "H 1s": 2, "N 2p": 1, "the rest": 6}, "shares_of_the_highest_filled_state_percent": {"O 2p": 99, "the rest": 1}, "shares_of_the_lowest_empty_state_percent": {"Re 5d": 47, "O 2p": 40, "H 1s": 3, "the rest": 9}}, "structure": {"origin_choice": 2, "cell": {"a": 5.965, "c": 12.152}, "sites": [["N", "4a", 0, 0.25, 0.125], ["H", "16f", 0.0478, 0.1192, 0.1747], ["Re", "4b", 0, 0.25, 0.625], ["O", "16f", 0.1293, 0.4501, 0.7062]], "relaxed_in": "r²SCAN+rVV10", "starting_structure": "a measured one, of the deuterated compound, from the Crystallography Open Database"}, "ground_state": {"method": "r²SCAN+rVV10", "program": "our DFT code", "energy_above_hull_meV_per_atom": 0, "magnetic_order": "none"}, "run_times": {"this_property": ["Our DFT code, r²SCAN+rVV10 single point with density of states (20 atoms, 5×5×5 k-mesh, 11×11×11 k-mesh for the density of states): 26 s on 16 vCPUs (Intel Xeon)."]}}